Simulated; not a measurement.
{"material": "amorphous Al₄₆Pb₂₃Ge₁₆Zr₁₅ oxide", "family": "optical oxide films and glasses", "design": {"base": "Al", "second": "Zr", "second_percent": 15, "third": "Pb", "third_percent": 23, "fourth": "Ge", "fourth_percent": 16}, "nominal_atomic_percent": {"Al": 18.11, "Ge": 6.3, "O": 60.63, "Pb": 9.06, "Zr": 5.91}, "method": "One cell of this glass, which learned potentials quenched from the melt and DFT then relaxed. One cell's values scatter about the glass's. Springs kept the hot anions from pairing. So fast a quench leaves more disorder than a real glass has, and the composition may really crystallise or unmix. VASP then calculated the cells in r²SCAN+rVV10 at one k-point, without spin. A learned potential proposes how the ions follow a strain or a field, and directions in which it slides are pinned. That can leave one cell's modulus a fifth too high. The moduli are Voigt's averages, an upper bound. Neighbours are counted within 1.32 times the cation's usual distance to its three nearest anions, and their means are over the cations. The mean bond length averages each kind of bond's median. The formation energy is from the elements' crystals and molecules, with no correction. The electrons' responses are plain r²SCAN's. The spectrum is of independent electrons on a finer mesh, with the empty bands raised by HSE06's shift. Tauc's line is fitted where α is 30,000 to 200,000 per cm, and no gap is given where it ends well below the cells' lowest transitions. The index is at 633 nm, from ε∞ in a finite field, with that spectrum's dispersion.", "check_against_measurements": {"summary": "Against measurements on dense films and bulk glasses of oxides and oxynitrides, this method's mean error, and its root-mean-square error in a change, were: density 1% low and 5% (45 cases); Young's modulus 18% low and 21% (29 cases); index 1% high and 3% (34 cases); dielectric constant κ 3% low and 37% (76 cases); Tauc gap 13% low and 23% (31 cases, and 1 with no value). Over amorphous materials of all sorts, they were 1% high and 2% for 50 bond lengths, and 1% high and 13% for 53 coordination numbers. No formation energy or thermal conductivity was compared.", "properties": {"density": {"bar": "met", "least_change_taken_as_resolved": "12%"}, "Young's modulus": {"bar": "missed, with an error in a change of 21% (23% among films), against a bar of 11% and 64% for predicting no change", "least_change_taken_as_resolved": "26%"}, "refractive index": {"bar": "missed, with an error in a change of 4.1% among films, against a bar of 3.5% and 19% for predicting no change", "least_change_taken_as_resolved": "7%"}, "dielectric constant κ": {"bar": "missed, with an error in a change of 37% (45% among films), against a bar of 15% and 90% for predicting no change", "least_change_taken_as_resolved": "57%"}, "Tauc gap": {"bar": "missed, with an error in a change of 23%, against a bar of 9% and 39% for predicting no change", "least_change_taken_as_resolved": "26%"}, "mean bond length": {"bar": "missed, with an error in a change of 2.7% among films, against a bar of 2% and 22% for predicting no change", "least_change_taken_as_resolved": "4%"}, "mean coordination number": {"bar": "missed, with an error in a change of 13% (15% among films), against a bar of 10% and 69% for predicting no change", "least_change_taken_as_resolved": "17%"}}}, "atoms_in_the_cell": {"Al": 18, "Ge": 7, "O": 60, "Pb": 9, "Zr": 5}, "density_g_per_cm3": 4.831, "mean_coordination": 4.846, "mean_bond_length_angstrom": 2.067, "formation_energy_ev_per_atom": -2.625, "failures": ["It gave no elastic constants. They came out unstable, which this method's noise can cause."], "structure_from_the_learned_potential": {"cubic_cell_side_angstrom": 11.528, "positions_angstrom": {"Al": [[11.525, 11.136, 3.75], [9.653, 0.533, 1.383], [1.711, 8.416, 7.875], [0.442, 0.859, 6.686], [3.324, 2.337, 1.526], [8.637, 4.524, 3.978], [10.758, 0.507, 9.816], [1.258, 9.869, 10.798], [2.627, 4.074, 3.884], [6.875, 11.205, 6.38], [2.616, 9.798, 1.942], [2.367, 0.439, 9.039], [11.339, 3.775, 5.853], [9.41, 1.533, 7.572], [5.143, 8.343, 2.408], [4.481, 9.754, 8.342], [8.765, 1.457, 3.425], [3.972, 11.518, 11.142]], "Ge": [[10.772, 5.992, 10.983], [2.57, 3.204, 10.317], [0.495, 2.235, 0.607], [7.312, 8.122, 5.981], [5.732, 8.924, 11.057], [1.405, 5.334, 8.412], [7.093, 2.63, 5.91]], "O": [[3.137, 9.334, 7.269], [2.067, 8.093, 2.006], [3.68, 10.861, 9.457], [9.407, 5.003, 2.484], [9.62, 1.836, 9.358], [9.516, 4.791, 11.02], [5.21, 8.504, 9.401], [0.042, 6.945, 3.784], [6.096, 4.019, 5.868], [8.187, 2.821, 4.372], [7.066, 9.735, 5.336], [5.522, 10.653, 7.327], [3.206, 3.704, 0.333], [2.076, 6.706, 7.635], [7.426, 8.448, 10.862], [9.78, 10.553, 10.069], [1.175, 10.308, 2.768], [7.157, 5.415, 3.725], [2.748, 4.289, 8.967], [10.818, 2.188, 6.404], [7.938, 8.054, 7.615], [2.689, 10.366, 0.281], [0.84, 2.842, 10.502], [2.043, 5.343, 2.729], [5.92, 7.078, 6.112], [1.817, 1.435, 1.328], [0.286, 4.638, 7.287], [0.384, 8.818, 6.795], [3.256, 1.609, 10.03], [10.464, 0.842, 2.988], [4.19, 9.826, 2.703], [10.729, 1.079, 0.121], [6.249, 1.156, 5.638], [10.141, 4.663, 4.89], [4.933, 7.895, 0.685], [8.202, 2.792, 7.216], [8.905, 10.507, 1.361], [11.442, 3.464, 1.64], [8.141, 11.452, 3.887], [5.541, 10.609, 11.447], [0.04, 6.322, 1.049], [0.671, 5.691, 9.993], [9.901, 7.404, 10.43], [8.603, 7.797, 4.813], [3.534, 5.09, 4.984], [4.725, 6.978, 3.39], [8.41, 1.732, 1.695], [0.955, 11.457, 9.982], [0.778, 0.054, 5.211], [4.437, 1.137, 0.899], [1.512, 8.729, 9.564], [9.456, 8.062, 1.844], [10.903, 0.296, 7.959], [6.804, 8.848, 2.514], [10.512, 9.652, 3.749], [8.443, 0.082, 7.087], [2.069, 0.845, 7.387], [11.487, 9.33, 0.397], [3.571, 2.865, 3.131], [0.975, 3.803, 4.506]], "Pb": [[2.585, 7.157, 4.32], [10.678, 7.111, 5.929], [9.854, 9.759, 7.797], [2.506, 6.276, 0.631], [8.369, 2.967, 10.783], [6.955, 6.862, 9.101], [3.237, 11.074, 5.768], [7.886, 6.366, 1.601], [5.93, 11.516, 2.164]], "Zr": [[11.428, 4.978, 2.931], [9.412, 9.123, 11.41], [8.45, 9.532, 3.444], [5.478, 5.609, 4.838], [11.486, 8.419, 2.319]]}}, "structure_relaxed_by_dft": {"cubic_cell_side_angstrom": 11.369, "positions_angstrom": {"Al": [[11.337, 10.869, 3.872], [9.577, 0.56, 1.571], [1.637, 8.39, 7.872], [0.413, 0.808, 6.677], [3.521, 2.59, 1.496], [8.379, 4.39, 3.871], [10.63, 0.513, 9.749], [1.304, 9.749, 10.704], [2.44, 4.085, 3.645], [6.915, 10.98, 6.012], [2.566, 9.771, 1.954], [2.402, 0.434, 8.888], [11.122, 3.669, 5.64], [9.249, 1.608, 7.579], [4.95, 8.257, 2.391], [4.461, 9.588, 8.082], [8.524, 1.29, 3.686], [4.028, 0.086, 10.952]], "Ge": [[10.67, 6.129, 10.607], [2.673, 3.22, 10.092], [0.541, 2.294, 0.628], [7.339, 7.496, 5.811], [5.649, 8.788, 10.791], [1.449, 5.293, 8.113], [6.859, 2.619, 6.034]], "O": [[2.974, 9.325, 7.125], [2.066, 8.048, 1.935], [3.769, 10.747, 9.249], [9.08, 4.909, 2.341], [9.624, 1.938, 9.345], [9.339, 5.023, 10.337], [5.234, 8.413, 9.14], [0.205, 6.728, 3.606], [5.751, 3.936, 5.947], [7.99, 2.741, 4.511], [7.498, 9.245, 5.578], [5.435, 10.325, 6.842], [3.487, 3.802, 0.147], [2.056, 6.728, 7.364], [7.356, 8.324, 10.835], [9.501, 10.551, 10.072], [1.061, 10.227, 2.69], [6.791, 5.064, 3.581], [2.745, 4.188, 8.635], [10.631, 2.149, 6.354], [8.333, 6.973, 7.166], [2.689, 10.393, 0.317], [0.957, 2.85, 10.369], [1.775, 4.898, 2.22], [5.733, 6.854, 5.83], [1.89, 1.871, 1.585], [0.283, 4.673, 6.977], [0.091, 8.722, 7.12], [3.302, 1.59, 9.897], [10.224, 0.748, 3.253], [4.091, 9.763, 2.791], [10.725, 0.956, 0.286], [6.009, 1.157, 5.675], [9.924, 4.575, 4.71], [4.797, 7.865, 0.651], [8.004, 2.877, 7.306], [8.786, 10.385, 1.56], [10.746, 3.408, 1.248], [7.784, 11.165, 4.211], [5.547, 10.494, 11.256], [11.307, 6.335, 0.882], [0.737, 5.68, 9.698], [9.76, 7.526, 10.002], [8.378, 7.221, 4.381], [3.066, 5.189, 4.869], [4.454, 6.856, 3.289], [8.222, 1.615, 1.959], [0.984, 11.281, 9.827], [0.808, 11.297, 5.272], [4.464, 1.236, 0.901], [1.714, 8.525, 9.597], [9.302, 7.94, 1.842], [10.681, 0.235, 7.917], [6.635, 8.667, 2.597], [10.386, 9.352, 3.884], [8.282, 0.221, 6.962], [2.045, 1.005, 7.317], [11.315, 9.213, 0.367], [3.865, 3.257, 3.073], [0.836, 3.602, 4.233]], "Pb": [[2.547, 7.362, 4.562], [10.559, 6.948, 5.891], [9.425, 9.632, 7.816], [2.545, 6.283, 0.498], [8.653, 3.053, 11.066], [7.65, 6.389, 9.22], [3.423, 11.155, 5.663], [7.494, 6.357, 1.696], [5.983, 0.031, 2.079]], "Zr": [[11.13, 4.886, 2.735], [9.217, 9.086, 11.352], [8.342, 9.209, 3.508], [5.128, 5.315, 4.667], [11.356, 8.268, 2.27]]}}, "run_times": ["melt and quench on the learned potential PET-MAD-S 1.6, 6 runs (99 to 102 atoms): 3,964 to 5,429 s each on 4 vCPUs (AMD EPYC, Intel Xeon).", "r²SCAN+rVV10 relaxation in VASP, 6 runs (99 to 102 atoms): 470 to 1,671 s each on 16 vCPUs (AMD EPYC, Intel Xeon).", "r²SCAN response to a field in VASP, 4 runs (99 to 102 atoms): 1,391 to 2,349 s each on 16 vCPUs (AMD EPYC, Intel Xeon).", "r²SCAN response to a field in VASP (again, by damped steps, as the Born charges had missed their sum rule), 4 runs (99 to 102 atoms): 1,720 to 3,791 s each on 16 vCPUs (AMD EPYC).", "r²SCAN+rVV10 force constants in VASP, 4 runs (99 to 102 atoms): 624 to 956 s each on 16 vCPUs (AMD EPYC).", "r²SCAN+rVV10 elastic constants in VASP, 5 runs (99 to 102 atoms): 1,424 to 1,555 s each on 16 vCPUs (AMD EPYC, Intel Xeon).", "HSE06 levels in VASP, 4 runs (99 to 102 atoms): 136 to 349 s each on 16 vCPUs (AMD EPYC).", "r²SCAN optical spectrum in VASP, 4 runs (99 to 102 atoms): 481 to 931 s each on 16 vCPUs (AMD EPYC, Intel Xeon).", "r²SCAN+rVV10 elastic constants in VASP, with no result: 1,684 s on 16 vCPUs (AMD EPYC)."]}